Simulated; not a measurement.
{"formula": "La3CrWO6S3", "space_group": "P6_3/m", "property": "band gap", "method": {"name": "HSE06, without phonons or spin–orbit coupling, but for the values that name the coupling", "program": "dft", "known_error": "In our tests on 44 magnetic insulators of 3d metals, HSE06 missed the measured gap, mostly an edge of absorption, by 0.7 eV on average, and was usually too wide."}, "notes": ["Excitations within a partly filled d shell can absorb light far below this gap.", "That is with the moments along c, and is only an estimate, since a magnet's band edges may be other states in the two methods.", "The remaining notes are on the crystal's structure and ground state.", "r²SCAN can choose the wrong magnetic order, or give one to a crystal that really has none."], "structure": {"cell": {"a": 9.455, "c": 5.553}, "sites": [["La", "6h", 0.4081, 0.0889, 0.25], ["Cr", "2b", 0, 0, 0], ["W", "2c", "1/3", "2/3", 0.25], ["O", "12i", 0.1631, 0.5284, 0.0265], ["S", "6h", 0.0442, 0.8199, 0.25]], "relaxed_in": "r²SCAN", "starting_structure": "a calculated one from the Materials Project"}, "values": {"band_gap_eV": 2.64, "gap_type": "indirect", "valence_top_at": "Γ", "conduction_bottom_at": "M", "least_direct_gap_eV": 2.69, "least_direct_gap_at": "Γ", "band_gap_with_spin_orbit_eV": 2.61}, "ground_state": {"method": "r²SCAN", "program": "dft", "energy_above_hull_meV_per_atom": 0, "band_gap_eV": 1.95, "band_gap_with_spin_orbit_eV": 1.92, "magnetic_order": "antiferromagnetic"}, "notes_on_the_results": {"notes": ["The gap with spin–orbit coupling is HSE06's, less the 0.03 eV that the coupling takes from the gap in r²SCAN on this structure."]}, "run_times": {"this_property": ["HSE06 single point with band energies (28 atoms, 36 k-points, bands at 3 k-points, spin-polarised): 2.3 min on 16 vCPUs (AMD EPYC)."]}}